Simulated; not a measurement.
{"formula": "TaNbSb4", "space_group": "Cm", "property": "Bader charges", "method": {"name": "r²SCAN, with Bader's analysis of the density", "program": "our DFT code", "known_error": "In our tests on over 100 crystals, our DFT code's and VASP's mean charges of an element differed by 0.01 e in the median, and by about 0.3 e at most, in perchlorates, where our DFT code's match a calculation with all the electrons."}, "notes": ["Sites are numbered by element in the order of the structure's list, and are given only where an element's atoms differ by 0.05 e or more.", "A Bader charge is not an oxidation state: in a salt it's usually smaller, and in an alloy it also counts how the atoms share the space.", "Our own script averages the atoms' charges, and gives any maximum of the density on a bond between two like atoms of a non-metal or metalloid to those atoms.", "Electrons between the atoms, as in an electride, count as an atom's unless the density has a maximum there.", "The values leave out spin–orbit coupling."], "structure": {"cell": {"a": 10.278, "b": 3.683, "c": 8.379, "beta": 120.27}, "sites": [["Ta", "2a", 0, 0, 0], ["Nb", "2a", 0.303, 0, 0.3801], ["Sb", "2a", 0.0031, 0, 0.6558], ["Sb", "2a", 0.3003, 0, 0.7257], ["Sb", "2a", 0.5562, 0, 0.2995], ["Sb", "2a", 0.7469, 0, 0.0803]], "relaxed_in": "r²SCAN", "starting_structure": "a calculated one from the Open Quantum Materials Database"}, "values": {"mean_charges_e": {"Ta": 0.99, "Nb": 0.94, "Sb": -0.48}, "charges_of_unlike_sites_e": {"Sb1": -0.34, "Sb2": -0.35, "Sb3": -0.62, "Sb4": -0.62}, "mean_basin_volumes_Å3": {"Ta": 16.4, "Nb": 15.9, "Sb": 26.2}}, "ground_state": {"method": "r²SCAN", "program": "our DFT code", "energy_above_hull_meV_per_atom": 0, "magnetic_order": "none"}, "run_times": {"this_property": ["Our DFT code, r²SCAN single point with Bader charges (6 atoms, 756 k-points): 65 s on 4 vCPUs (AMD EPYC)."]}}